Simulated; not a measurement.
{"film": "RhAl", "face": "RhAl(110)", "precursor": "RhF6", "co_reactants": ["Al(C2H5)3"], "about": "A calculated cycle of thermal atomic layer deposition (ALD), in growth on one face of the film itself, so it says nothing of nucleation on another material. Its values are calculated, and use a measurement only where they say so. The precursor and the process may never have been tried, and volatility wasn't calculated. * marks an adsorbed species, (g) a gas and (s) a solid. Formulas show which atoms are joined, and no multiple bonds.", "caveat": "In rev-vdW-DF2's tests of this slab with Cl, CO and an adatom, a finer k-mesh than the energies' moved an energy of adsorption by up to 0.04 eV (2.3%), a wider cell (where the site was the same) by 0.009 eV (0.5%), and more held layers by 0.06 eV (3.7%), where the percentages are of those energies' mean size.", "series": ["Thermal ALD on RhAl(110) with Al(C2H5)3, in which the metal's precursor changes", "Thermal ALD on RhAl(110) from RhF6, in which the co-reactant changes", "Thermal ALD from RhF6 and Al(C2H5)3, in which the film or its face changes"], "conditions": "RhF6 at 10 Pa for 2 s, then Al(C2H5)3 at 100 Pa for 10 s, each followed by 5 s in vacuum. Single Al(C2H5)3 units are in equilibrium with larger molecules, which are taken to land as such units with no barrier.", "method": {"slab": "The slab was cut from the crystal at rev-vdW-DF2's lattice (a = 2.990 Å), and is 6.4 Å thick, with its lowest 50% of atoms held and Al and Rh outermost. In rev-vdW-DF2 it had the lowest surface energy of 8 endings of 5 low-index faces that aren't polar, each in its smallest cell, at chemical potentials midway between those of the film's equilibria with its two neighbouring solids.", "dft": "Plane-wave PAW DFT in our DFT code. Each adsorbed fragment and each step was calculated alone on a slab about 11 to 14 Å wide. Learned potentials proposed poses and paths, and rev-vdW-DF2 gave the structures and the adsorbates' harmonic vibrations. r²SCAN+rVV10, optB88-vdW and RPBE are single points on those. optB88-vdW is close kin to rev-vdW-DF2, so their agreement shows little. RPBE has no dispersion, and can leave a molecule unbound on those structures, which acts as a false barrier to its landing, so its kinetics means little for bulky precursors.", "network": "The steps were listed by rule: the loss of each ligand, the scissions of small fragments, chosen transfers of H and of ligands, and the ways to volatile products. A step outside that list may be faster. A metal complex or silane that any of our cycles doses is taken only in the pose in which it lands, even where a step makes it on the face. Some have a form that is lower by 0.2 to about 2 eV, so such a step can be far too slow. No step here joins C* to C2*, which can matter. The co-reactant by itself runs on all this cycle's steps, which depend on the precursor's ligands, so its own deposit, and whether growth counts as self-limited, can differ greatly between cycles on one face.", "rates": "Harmonic transition-state theory, on the adsorbates' own modes less a saddle's lowest, with those under 50 cm⁻¹ raised to that, and ideal gases with their full entropy. There's no tunnelling, and equivalent paths count once. Diffusion and a molecule's landing in its adsorbed state are assumed to have no barrier. An atom joins or leaves a solid, with no barrier, as a bare adatom. On a flat face a lone one usually lies well above the solid, so the last ligand may leave more easily at a real step or island. A metal atom can also do so with one of the face's O, as at a kink, and in a further run with one halogen. Either can give etching, which may or may not be real. Where DFT's layers of a compound film's own elements, or of Al or Zn, gather into islands, atoms also pass straight between those and the solids, which can speed etching as well as growth, though a step's values are a lone adatom's. Other atoms first have to leave theirs.", "simulation": "Our own mean-field rate equations, with 15 sites a nm² and nothing fitted to measurements, ran from the clean face for up to 100 cycles. Residues can go on building up for thousands, so even a growth that isn't marked as still changing may later fall, or stop. By-products never return, one with a metal, Si or B but no C or H leaves no faster than its vapour pressure in that functional allows (where it isn't also a reactant, and the calculated solids and 100 Pa of O2 can make it up; RPBE's is often many powers of ten above the others', and can give false etching), and the face keeps its structure. In a cycle, residues stay on top and block the face, and a solid that their chemical potentials favour is only noted. The precursor was also run by itself, on the steps that all its cycles on this face share, and once more with its metal's carbides, nitrides, oxides and phosphides free to grow and one atomic layer of the film within reach. Any carbon of its own can also become graphite, with no barrier, in a third such run, and in no other. In those three its own O, and its N except on a nitride, are crowded as its other fragments are. No other solid has a surface of its own, so the model can miss the growth of an oxide that ends a real window. The cycles ended sooner only where they repeated exactly, or were very slow to integrate. Any others are marked as still changing if their deposit varied by over 5% plus 0.005 atoms a nm² in the last 30, unless they swing. A swing's mean can depend on the time steps. The metal and each calculated compound of the film's two elements can grow, with no barrier to nucleation or to mixing, though a bare metal atom reaches a compound only through its pure solid, and one atomic layer of the earlier film can react in each cycle, or in the whole of a reactant's run by itself. Many windows rest on that depth. Bare foreign adatoms that are under 1e-20 a site name no solid, unless the face also holds islands of them, or bare carbon chains.", "crowding": "A fragment's binding weakens as in DFT's layers of it, or of one with the same two or more atoms other than H, and steeply beyond the densest, which a small cell can make too sharp for a large ligand. Any other, and NH3, is raised by the layer's spreading pressure times its van der Waals footprint, and if it's volatile by at most its binding. Any attraction in DFT's layers is left out, unless single atoms gather into islands. A gas with a calculated vapour pressure counts as volatile above 1e-4 Pa, a sharp switch that can itself start or stop the growth. Only this cycle's own layers lend their curves, so another cycle on this face may crowd the same fragment differently. A molecule that may lie on top of the layer takes almost no room, so one that evaporates slowly can pile up past a layer. A metal complex's saddle is raised as its reactants are, and any other by the mean of its two sides. There are no hydrogen bonds between unlike species, so NH3 and H2O are hindered too much. In 5678 of our rev-vdW-DF2 calculations of a fragment or a saddle in a layer of another, made after this rule was chosen, the mean rise was 0.52 eV, and 0.80 eV by this rule, whose mean error was 0.50 eV (77% of the rises' mean size). 40% of those layers were of O, CO, Cl or F, and 75% on pure metals. A full layer can jam, since a step's products need their whole size in it, which can give a false lack of growth. Growth can be very sensitive to those sizes: making one residue 7% smaller cut one cycle's a hundredfold, and giving fragments that differ only in H their own sizes, in place of one, moved some onsets by over 200 K, in several functionals alike. The model also assumes that H crowds only H, that bare metal atoms crowd only each other, that a co-reactant's own O, N, halogen, Si, B, Al or Zn species crowd only each other (but for O beside a halide or oxide precursor), and that all the rest crowd each other. In DFT's layers those groups do crowd each other. The assumption stands in for a real layer's defects and for reactions on top of it, so the groups' amounts can add up to more than a real face holds. One further run has a single group."}, "checks_against_measurements": ["This model missed our pass mark against published processes (70% of each outcome right, and temperatures within 50 K, better than guessing their median and 75% in order). So did an earlier version, whose cases guided its changes. It ran at its own doses, on flat faces, and is fitted to no case, but wasn't built blind to any. Growth counted, self-limited or not, at any temperature that the paper tried, unless one foreign solid stayed favoured. The figures are rev-vdW-DF2's. Its new cases are too few for a pass. Of 6 processes that grew the metal, it grew it in 3, but all of those are just old cases with one more dose. In 6 that grew an oxide or a nitride, it grew no metal, but nothing else either. For 7 precursors, its temperatures of decomposition were a mean 219 K from the published ones (42% of the absolute temperature; +162 K with its sign), or 120 K (23%; +40 K) if their carbon can become graphite, against 85 K for guessing their median. Many of the published ones are only upper bounds, and one is disputed. On the old cases, which are no test of the changes, it grew the metal in 19 of the 24 that did (RPBE in 4, and rev-vdW-DF2 in 2 if every adsorbate crowds every other), and wrongly in 3 of the 11 that didn't. It was off by 78 K (16%; +58 K) in 18 lowest reported temperatures of growth, against 47 K for guessing, and by 267 K (50%; +255 K) in 8 of decomposition, or 126 K (24%; +37 K) with graphite, against 86 K. Temperatures outside 50 to 650 °C count as those ends, and without graphite 9 of the 15 precursors didn't decompose below 650 °C. Most of the processes that grew the metal burn the ligands of Ru, Rh or Ir, and none confirms the model's growth from a chloride, or of a silicide or an aluminide.", "Against the tabulated enthalpies of 26 whole reactions of 12 precursors (halides, carbonyls and RuO₄), for each molecule of precursor, the mean absolute error was 1.57 eV (47% of the mean size) in rev-vdW-DF2, 1.59 (47%) in r²SCAN+rVV10, 1.94 (57%) in optB88-vdW and 1.76 (52%) in RPBE. Every one was too far uphill in every method, so the methods' spread doesn't show this error. VASP repeated three of them in all but RPBE, and was a further 0.05 to 0.36 eV uphill (2% to 13% of the error). In rev-vdW-DF2, 93 differences between them of over 0.3 eV (5.1 on average) were 15% off, and 95% had the right sign. So rev-vdW-DF2 missed our pass mark (0.5 eV and 15%). For 3 that burn two precursors' ligands, the mean absolute error was 5.53 eV (8.9% of the mean size) in rev-vdW-DF2, 4.46 (7.1%) in r²SCAN+rVV10, 5.67 (9.1%) in optB88-vdW and 4.88 (7.8%) in RPBE. So rev-vdW-DF2 missed our pass mark (the same).", "Against 15 barriers of small molecules on Ru, Rh, Ir and NiAl, derived from measurements (three are those of functionals that match molecular beams, one of them RPBE), the mean absolute error was 0.41 eV (46% of the mean size) in rev-vdW-DF2, 0.50 (55%) in r²SCAN+rVV10, 0.35 (39%) in optB88-vdW and 0.16 (18%) in RPBE. On average rev-vdW-DF2 put the 7 from the gas 0.56 eV (77%) too low, the 5 splittings on the surface 0.29 eV (31%) too low and the 3 recombinations 0.28 eV (22%) too high. In rev-vdW-DF2, 29 differences between them of over 0.2 eV (0.87 on average) were 58% off, and 86% had the right sign. So rev-vdW-DF2 missed our pass mark (0.2 eV and 25%, with differences under 50% off and 85% right in sign). RPBE met it. Trends between faces are barely tested. No measured case had a halogen, a precursor or a large ligand, or was on Mo or a silicide.", "Against 9 binding energies of H, O and small molecules on Ru, Rh and Ir, derived from measurements, the mean absolute error was 0.33 eV (29% of the mean size) in rev-vdW-DF2, 0.49 (43%) in r²SCAN+rVV10, 0.33 (29%) in optB88-vdW and 0.29 (25%) in RPBE. In rev-vdW-DF2, all of them were too strong. RPBE's error is mostly that of NH₃ and two alkanes, which it binds too weakly or not at all. In rev-vdW-DF2, 7 differences between them of over 0.2 eV (0.61 on average) were 25% off, and 100% had the right sign. So rev-vdW-DF2 missed our pass mark (0.2 eV and 25%, with differences under 50% off and 85% right in sign). Trends between faces are barely tested. No measured case had a halogen, a precursor or a large ligand, or was on Mo or a compound."], "this_network": {"fragments": 45, "steps": {"with a saddle": 57, "with no saddle on their lowest proposed path": 3, "with an estimated top": 8, "dropped, since a fragment of theirs falls apart by itself": 2}, "layers": 11}, "how_steps_are_given": "Each functional's list is the reaction energy and the barrier (electronic, in eV), and log10 of the rate constant per second at 200, 300 and 400 °C. All are for the bare face, and count from reactants that lie apart, so crowding changes them. A rate is the constant times each reactant's coverage, and a landing's is for one site at its dose's pressure. The bonds and the prefactor are rev-vdW-DF2's, and the prefactor goes with the electronic barrier at 300 °C. The lists of fastest steps rank only scissions, chosen transfers and desorption, and not additions or most other reverse steps, which may be faster.", "cycle": {"simulation": "rev-vdW-DF2's at 400 °C", "outcome": "self-limited growth, with solid C favoured; a dose converts or removes nearly all of the main solid within reach, so the amounts may depend on that assumed depth", "its mean cycle's balance for each Rh atom, to two figures, without traces but with side reactions, which an endless supply of gas can make huge": "9.2 Al(C2H5)3(g) + 6.5 RhF6(g) → 0.016 Rh2Al5(s) + 0.86 RhAl(s) + 0.084 Rh(s) + 2.7 Al(C2H5)2F(g) + 2.9 RhF5(g) + 1.2 Al(C2H5)F2(g) + 2.5 RhF4(g) + 2.2 AlF3(g) + 2.1 AlF(g) + 18 C2H4(g) + 2.8 C2H6(g) + 0.68 C2H2(g) + 8.3 H2(g) + 0.26 HF(g)", "doubt": "For its gases to leave at 400 °C, the model's crowding has to weaken their binding: RhF5's by at least 4.8 eV and RhF4's by at least 3.9 eV. On a real face they may stay, or react in another way.", "route": "One closed route along that cycle's net flows, for one unit of RhAl. Others run beside it, so its net reaction needn't be the balance.", "net": {"reaction": "3 Al(C2H5)3(g) + RhF6(g) → RhAl(s) + 2 AlF3(g) + 9 C2H4(g) + 9/2 H2(g)", "electronic energy, and free energy at 200, 300 and 400 °C with each gas at 1 bar, in eV": {"rev-vdW-DF2": [-8.9, -17.38, -18.87, -20.35], "r²SCAN+rVV10": [-8.29, -16.76, -18.26, -19.74], "optB88-vdW": [-8.98, -17.45, -18.94, -20.42], "RPBE": [-9.55, -18.03, -19.52, -21.0]}, "agreement": "The functionals agree on the sign at 300 °C, where they differ by up to 1.26 eV, or 7% of its mean size.", "by_other_methods": {"about": "Enthalpy at 298 K, partly from measurement. The gases and the solid's free atoms are in each method, in Gaussians, with rev-vdW-DF2's vibrations. The atoms condense by their elements' measured enthalpies of sublimation (CRC Handbook, 2000), and a compound forms from its elements in rev-vdW-DF2. It has no spin–orbit coupling, whose lowering of a heavy atom would put deposition further downhill. No rate or simulation uses it. Against the tabulated enthalpies of 12 reductions of gaseous halides and oxides by H₂, the mean absolute error was 0.46 eV (20% of the mean size) in ωB97M-V, 0.55 (23%) in ωB97M(2) and 0.35 (15%) in CCSD(T). So ωB97M-V missed our pass mark (0.5 eV and 15%). On the 26 reactions by which the slabs' methods were checked, the mean absolute error was 0.72 eV (21% of the mean size) in ωB97M-V, 0.85 (25%) in ωB97M(2) and 0.32 (9.4%) in CCSD(T). On the 3 that burn ligands, the mean absolute error was 1.68 eV (2.7% of the mean size) in ωB97M-V, 1.68 (2.7%) in ωB97M(2) and 0.32 (2.1%) in CCSD(T) (on the 1 that gave a value). No scored case had Rh or Ir.", "enthalpy_at_25_°C_eV": {"CCSD(T)": -13.88, "ωB97M-V": -12.76, "ωB97M(2)": -12.0}}}, "doses": [{"dose": "RhF6", "sum": "RhF6(g) + 2 Al* → Rh(s) + 2 AlF3(g)", "steps": [{"step": "RhF6(g) → RhF6*", "rev-vdW-DF2": [-5.4, 0.0, 3.7, 3.7, 3.7], "r²SCAN+rVV10": [-6.0, 0.0, 3.7, 3.7, 3.7], "optB88-vdW": [-5.74, 0.0, 3.7, 3.7, 3.7], "RPBE": [-4.34, 0.0, 3.7, 3.7, 3.7]}, {"step": "RhF6* → RhF5* + F*", "note": "Its lowest proposed path had no saddle. Any further barrier is the height of a pose on that path over the lowest one.", "rev-vdW-DF2": [-3.31, 0.0, 13.0, 13.1, 13.1], "r²SCAN+rVV10": [-3.48, 0.0, 13.0, 13.1, 13.1], "optB88-vdW": [-3.47, 0.0, 13.0, 13.1, 13.1], "RPBE": [-3.27, 0.0, 13.0, 13.1, 13.1], "log10_prefactor": 13.1}, {"step": "RhF5* → RhF4* + F*", "rev-vdW-DF2": [-1.76, 0.02, 12.4, 12.4, 12.5], "r²SCAN+rVV10": [-1.57, 0.08, 11.7, 11.8, 12.0], "optB88-vdW": [-1.79, 0.02, 12.3, 12.4, 12.4], "RPBE": [-1.5, 0.04, 12.2, 12.2, 12.3], "bonds_at_the_saddle": "Rh–F 2.70 Å", "log10_prefactor": 12.6}, {"step": "RhF4* → RhF3* + F*", "note": "In DFT further bonds parted beyond its top.", "rev-vdW-DF2": [9.1, 10.2, 10.9], "r²SCAN+rVV10": [0.67, 0.67, 7.4, 8.7, 9.7], "optB88-vdW": [0.63, 0.63, 7.8, 9.0, 9.9], "RPBE": [0.25, 0.25, 11.9, 12.3, 12.6], "bonds_at_the_saddle": "Rh–F 3.02 Å", "log10_prefactor": 14.6}, {"step": "RhF3* → RhF2* + F*", "rev-vdW-DF2": [-0.9, 7.5, 8.4, 9.1], "r²SCAN+rVV10": [-0.85, 0.3, 9.7, 10.2, 10.6], "optB88-vdW": [-0.99, 0.45, 8.2, 9.0, 9.5], "RPBE": [-0.88, 0.59, 6.6, 7.7, 8.5], "bonds_at_the_saddle": "Rh–F 2.15 Å", "log10_prefactor": 12.9}, {"step": "RhF2* → RhF* + F*", "note": "In DFT further bonds parted beyond its top.", "rev-vdW-DF2": [0.16, 0.46, 8.6, 9.5, 10.1], "r²SCAN+rVV10": [0.25, 0.61, 7.0, 8.2, 8.9], "optB88-vdW": [0.19, 0.39, 9.4, 10.1, 10.6], "RPBE": [-0.01, 0.42, 9.1, 9.9, 10.4], "bonds_at_the_saddle": "Rh–F 2.41 Å", "log10_prefactor": 13.5}, {"step": "RhF* → Rh* + F*", "rev-vdW-DF2": [-0.54, 0.41, 8.3, 9.0, 9.6], "r²SCAN+rVV10": [-0.56, 0.35, 8.9, 9.5, 10.0], "optB88-vdW": [-0.63, 0.38, 8.6, 9.3, 9.8], "RPBE": [-0.52, 0.5, 7.3, 8.2, 8.9], "bonds_at_the_saddle": "Rh–F 2.50 Å", "log10_prefactor": 12.6}, {"step": "Al* + F* → AlF*", "times": "2", "rev-vdW-DF2": [-1.41, 0.15, 10.7, 11.0, 11.2], "r²SCAN+rVV10": [-1.53, 0.31, 9.0, 9.6, 10.0], "optB88-vdW": [-1.36, 0.13, 10.9, 11.1, 11.3], "RPBE": [-1.56, 0.17, 10.5, 10.8, 11.0], "bonds_at_the_saddle": "Al–F 2.39 Å", "log10_prefactor": 12.3}, {"step": "AlF* + F* → AlF2*", "times": "2", "rev-vdW-DF2": [-0.68, 0.17, 10.5, 10.8, 11.0], "r²SCAN+rVV10": [-0.71, 0.27, 9.4, 9.9, 10.3], "optB88-vdW": [-0.68, 0.15, 10.7, 10.9, 11.1], "RPBE": [-0.6, 0.19, 10.2, 10.6, 10.8], "bonds_at_the_saddle": "Al–F 2.54 Å", "log10_prefactor": 12.3}, {"step": "AlF2* + F* → AlF3*", "times": "2", "rev-vdW-DF2": [-0.57, 0.09, 11.2, 11.4, 11.5], "r²SCAN+rVV10": [-0.64, 0.08, 11.2, 11.4, 11.5], "optB88-vdW": [-0.59, 0.08, 11.3, 11.4, 11.5], "RPBE": [-0.5, 0.12, 10.8, 11.1, 11.2], "bonds_at_the_saddle": "Al–F 3.06 Å", "log10_prefactor": 12.1}, {"step": "AlF3* → AlF3(g)", "times": "2", "rev-vdW-DF2": [2.02, 2.02, -4.0, -0.4, 2.1], "r²SCAN+rVV10": [2.29, 2.29, -6.8, -2.8, 0.1], "optB88-vdW": [2.1, 2.1, -4.8, -1.1, 1.5], "RPBE": [1.35, 1.35, 3.2, 5.5, 7.1], "log10_prefactor": 17.4}, {"step": "Rh* → Rh(s)", "reaction_energy_eV": {"rev-vdW-DF2": -1.04, "r²SCAN+rVV10": -1.07, "optB88-vdW": -0.93, "RPBE": -0.76}}]}, {"dose": "Al(C2H5)3", "sum": "Rh(s) + 3 Al(C2H5)3(g) → RhAl(s) + 2 Al* + 9 C2H4(g) + 9/2 H2(g)", "steps": [{"step": "Al(C2H5)3(g) → Al(C2H5)3*", "times": "3", "rev-vdW-DF2": [-1.74, 0.0, 4.9, 4.8, 4.8], "r²SCAN+rVV10": [-1.99, 0.0, 4.9, 4.8, 4.8], "optB88-vdW": [-1.72, 0.0, 4.9, 4.8, 4.8], "RPBE": [-0.16, 0.0, 0.1, -0.1, -0.2]}, {"step": "Al(C2H5)3* → Al(C2H5)2* + C2H5*", "times": "3", "rev-vdW-DF2": [-0.13, 10.1, 10.5, 10.8], "r²SCAN+rVV10": [-0.16, 0.14, 11.1, 11.4, 11.5], "optB88-vdW": [-0.06, 0.29, 9.5, 10.0, 10.4], "RPBE": [-0.29, 0.36, 8.8, 9.4, 9.9], "bonds_at_the_saddle": "Al–C 2.68 Å", "log10_prefactor": 12.6}, {"step": "Al(C2H5)2* → Al(C2H5)* + C2H5*", "times": "3", "rev-vdW-DF2": [-0.21, 0.2, 11.2, 11.5, 11.7], "r²SCAN+rVV10": [-0.13, 0.22, 10.9, 11.2, 11.5], "optB88-vdW": [-0.22, 0.16, 11.6, 11.8, 12.0], "RPBE": [-0.33, 0.22, 10.9, 11.2, 11.5], "bonds_at_the_saddle": "Al–C 2.61 Å", "log10_prefactor": 13.2}, {"step": "Al(C2H5)* → Al* + C2H5*", "times": "3", "rev-vdW-DF2": [0.88, 1.36, -1.9, 0.6, 2.3], "r²SCAN+rVV10": [1.0, 1.44, -2.7, -0.2, 1.6], "optB88-vdW": [0.92, 1.38, -2.1, 0.3, 2.1], "RPBE": [1.27, 1.83, -6.9, -3.6, -1.3], "bonds_at_the_saddle": "Al–C 2.69 Å", "log10_prefactor": 12.5}, {"step": "C2H5* → C2H4* + H*", "times": "9", "rev-vdW-DF2": [0.48, 8.2, 8.9, 9.3], "r²SCAN+rVV10": [-0.65, 0.41, 8.9, 9.5, 9.9], "optB88-vdW": [-0.4, 0.6, 6.9, 7.8, 8.5], "RPBE": [-0.33, 0.62, 6.6, 7.6, 8.3], "bonds_at_the_saddle": "C–H 1.35 Å", "log10_prefactor": 13.1}, {"step": "C2H4* → C2H4(g)", "times": "9", "rev-vdW-DF2": [1.1, 1.1, 5.1, 6.9, 8.2], "r²SCAN+rVV10": [1.27, 1.27, 3.3, 5.5, 7.0], "optB88-vdW": [1.03, 1.03, 5.8, 7.6, 8.8], "RPBE": [0.45, 0.45, 12.0, 12.7, 13.1], "log10_prefactor": 16.6}, {"step": "2 H* → H2*", "times": "9/2", "rev-vdW-DF2": [0.47, 0.48, 7.8, 8.9, 9.7], "r²SCAN+rVV10": [0.49, 0.49, 7.6, 8.8, 9.6], "optB88-vdW": [0.45, 0.48, 8.0, 9.1, 9.9], "RPBE": [0.43, 0.45, 8.3, 9.3, 10.0], "bonds_at_the_saddle": "H–H 1.18 Å", "log10_prefactor": 13.2}, {"step": "H2* → H2(g)", "times": "9/2", "rev-vdW-DF2": [0.52, 0.52, 9.4, 10.3, 10.9], "r²SCAN+rVV10": [0.71, 0.71, 7.3, 8.5, 9.4], "optB88-vdW": [0.41, 0.41, 10.5, 11.2, 11.6], "RPBE": [0.3, 0.3, 11.7, 12.1, 12.5], "log10_prefactor": 14.8}, {"step": "2/5 Rh(s) + Al* → 1/5 Rh2Al5(s)", "times": "5/2", "reaction_energy_eV": {"rev-vdW-DF2": -0.42, "r²SCAN+rVV10": -0.54, "optB88-vdW": -0.41, "RPBE": -0.66}}, {"step": "1/3 Rh2Al5(s) → 2/3 RhAl(s) + Al*", "times": "3/2", "reaction_energy_eV": {"rev-vdW-DF2": -0.32, "r²SCAN+rVV10": -0.27, "optB88-vdW": -0.33, "RPBE": -0.08}}]}]}, "competing_reactions": {"fastest_steps_of_each_reactant_and_ligand": {"RhF6*": [{"step": "RhF6* + Al(C2H5)2* → Al(C2H5)2F* + RhF5*", "note": "Its top isn't a converged saddle, but is held where a learned potential's was.", "rev-vdW-DF2": [-4.13, 0.0, 13.0, 13.1, 13.1], "r²SCAN+rVV10": [-4.35, 0.0, 13.0, 13.1, 13.1], "optB88-vdW": [-4.3, 0.0, 13.0, 13.1, 13.1], "RPBE": [-3.95, 0.0, 13.0, 13.1, 13.1], "log10_prefactor": 13.1}, {"step": "Al(C2H5)3* + RhF6* → Al(C2H5)3F* + RhF5*", "note": "In DFT further bonds parted beyond its top.", "rev-vdW-DF2": [-3.82, 0.0, 13.0, 13.1, 13.1], "r²SCAN+rVV10": [-4.23, 0.0, 13.0, 13.1, 13.1], "optB88-vdW": [-3.85, 0.0, 13.0, 13.1, 13.1], "RPBE": [-3.38, 0.0, 13.0, 13.1, 13.1], "bonds_at_the_saddle": "Rh–F 2.31 Å, Al–F 3.43 Å", "log10_prefactor": 13.1}, {"step": "RhF6* → RhF5* + F*", "values": "as above"}, {"step": "RhF6* → RhF6(g)", "rev-vdW-DF2": [5.4, 5.4, -41.4, -31.5, -24.6], "r²SCAN+rVV10": [6.0, 6.0, -47.8, -36.8, -29.1], "optB88-vdW": [5.74, 5.74, -45.1, -34.6, -27.2], "RPBE": [4.34, 4.34, -30.2, -22.3, -16.7], "log10_prefactor": 15.9}], "Al(C2H5)3*": [{"step": "Al(C2H5)3* + RhF6* → Al(C2H5)3F* + RhF5*", "values": "as above"}, {"step": "Al(C2H5)3* → Al(C2H5)2* + C2H5*", "values": "as above"}, {"step": "Al(C2H5)3* → Al(C2H5)3(g)", "rev-vdW-DF2": [1.74, 1.74, 1.0, 4.1, 6.3], "r²SCAN+rVV10": [1.99, 1.99, -1.6, 2.0, 4.5], "optB88-vdW": [1.72, 1.72, 1.2, 4.3, 6.4], "RPBE": [0.16, 0.16, 13.0, 13.1, 13.1], "log10_prefactor": 19.4}], "C2H5*": [{"step": "C2H5* → C2H4* + H*", "values": "as above"}, {"step": "C2H5* → CH3CH* + H*", "rev-vdW-DF2": [0.09, 0.55, 7.9, 8.7, 9.2], "r²SCAN+rVV10": [0.01, 0.5, 8.4, 9.1, 9.6], "optB88-vdW": [0.22, 0.67, 6.5, 7.6, 8.3], "RPBE": [0.26, 0.69, 6.4, 7.4, 8.2], "bonds_at_the_saddle": "C–H 1.68 Å", "log10_prefactor": 13.5}, {"step": "C2H5* → CH2* + CH3*", "rev-vdW-DF2": [0.54, 1.31, -1.1, 1.2, 2.9], "r²SCAN+rVV10": [0.39, 1.28, -0.8, 1.5, 3.1], "optB88-vdW": [0.66, 1.41, -2.1, 0.4, 2.2], "RPBE": [0.8, 1.5, -3.1, -0.4, 1.4], "bonds_at_the_saddle": "C–C 2.04 Å", "log10_prefactor": 12.8}]}, "the_precursor_alone": {"about": "One dose and purge of the precursor on the clean face at 400 °C, in rev-vdW-DF2's simulation.", "gases_given_off_less_taken_up_per_nm2": {"RhF6(g)": -17, "RhF5(g)": 12, "RhF4(g)": 3.1, "AlF(g)": 0.78, "AlF3(g)": 0.56}, "left_on_each_nm2": {"F*": 15, "AlF3*": 4.8, "Rh*": 0.52}, "doubt": "For its gases to leave at 400 °C, the model's crowding has to weaken their binding: RhF5's by at least 4.8 eV and RhF4's by at least 3.9 eV. On a real face they may stay, or react in another way.", "one_of_its_routes": "RhF6(g) → RhF5(g) + F*", "steps": [{"step": "RhF6(g) → RhF6*", "values": "as above"}, {"step": "RhF6* → RhF5* + F*", "values": "as above"}, {"step": "RhF5* → RhF5(g)", "rev-vdW-DF2": [7.18, 7.18, -59.2, -46.0, -36.8], "r²SCAN+rVV10": [7.86, 7.86, -66.5, -52.0, -41.9], "optB88-vdW": [7.57, 7.57, -63.4, -49.5, -39.7], "RPBE": [6.04, 6.04, -47.0, -36.0, -28.2], "log10_prefactor": 17.1}]}, "by_thermodynamics": {"about": "Each reactant's most favourable overall reaction by itself or with the film, whatever its rate, among the calculated solids and this network's gases, by rev-vdW-DF2's free energy at 300 °C.", "RhF6": {"reaction": "2 RhAl(s) + RhF6(g) → 2 AlF3(s) + 3 Rh(s)", "electronic energy, and free energy at 200, 300 and 400 °C with each gas at 1 bar, in eV": {"rev-vdW-DF2": [-16.15, -14.95, -14.73, -14.5], "r²SCAN+rVV10": [-17.1, -15.91, -15.68, -15.45], "optB88-vdW": [-16.87, -15.68, -15.45, -15.22], "RPBE": [-13.9, -12.7, -12.48, -12.25]}, "agreement": "The functionals agree on the sign at 300 °C, where they differ by up to 3.20 eV, or 22% of its mean size."}, "Al(C2H5)3": {"reaction": "Al(C2H5)3(g) → 1/4 Al4C3(s) + 3/2 C(s) + 15/4 CH4(g)", "electronic energy, and free energy at 200, 300 and 400 °C with each gas at 1 bar, in eV": {"rev-vdW-DF2": [-2.5, -4.0, -4.27, -4.53], "r²SCAN+rVV10": [-2.67, -4.17, -4.44, -4.7], "optB88-vdW": [-2.47, -3.97, -4.24, -4.5], "RPBE": [-2.22, -3.72, -3.99, -4.25]}, "agreement": "The functionals agree on the sign at 300 °C, where they differ by up to 0.45 eV, or 11% of its mean size."}}, "decomposition_in_the_gas": {"method": "Single points in Gaussian bases in our DFT code, on PBE0-D3(BJ) structures, for the single steps that a search with the learned potential OrbMol-v2 found likeliest. Saddles have transition-state theory's rates, and bonds that break without one a ceiling, from rejoining at every collision. The rates are for 10 Pa of the vapour in 100 Pa of N2, and are forward ones alone, so less is lost where the products rejoin. Surfaces, chains and routes of several steps aren't counted, and can be far faster. Against 5 measured rates of silanes' and aluminium alkyls' eliminations at high pressure, the rates were off by a mean factor of 18.1 in ωB97M-V, 19.8 in PBE0-D3(BJ) and 86.0 in r²SCAN-D4. As free-energy barriers, in ωB97M-V, 8 differences between them of over 0.2 eV (0.68 on average) were 29% off, and 100% had the right sign. So ωB97M-V missed our pass mark (tenfold, with differences under 50% off and 85% right in sign). No transition metal's rate was checked, nor the slowing at low pressure. These rates aren't in the simulation.", "RhF6": {"fastest_at_400_°C": "RhF6 → RhF5 + F", "doubts": ["The total lacks RhF6 → RhF4 + F2, which has no rate but may be faster."], "log10 of a ceiling on the calculated channels' forward rate per second at 200, 300 and 400 °C": {"ωB97M-V": [-1.2, 1.2, 2.8], "PBE0-D3(BJ)": [-3.8, -0.8, 1.2], "r²SCAN-D4": [-11.2, -6.3, -3.1], "ωB97M(2)": [-4.0, -0.9, 1.1], "CCSD(T)": [-1.9, 0.7, 2.3]}}, "Al(C2H5)3": {"fastest_at_400_°C": "Al(C2H5)3 → AlH(C2H5)2 + C2H4", "log10 of the calculated channels' forward rate per second at 200, 300 and 400 °C": {"ωB97M-V": [-1.5, 1.0, 2.8], "PBE0-D3(BJ)": [-0.8, 1.6, 3.3], "r²SCAN-D4": [0.5, 2.6, 4.2], "ωB97M(2)": [-2.0, 0.6, 2.4], "CCSD(T)": [-1.8, 0.8, 2.6]}}}}, "simulated_growth": {"about": "Simulated every 25 °C. Growth is the metal's atoms a nm² in the last cycle, and counts from 0.15. It's unlimited, as in chemical vapour deposition, if it's over 30 or if a dose of the precursor by itself still deposits over a quarter as much after 200 to 1,900 s of it, on the shared steps, which lack any traps or routes that this cycle's add. That deposit may then still be changing, by tenfold or more. What one reactant deposits otherwise is named at about that share, and etching is a net loss of the metal. Such rates assume an endless supply of gas. Self-limited growth needn't be saturated, since the cycle may clear the residues that stop a reactant by itself. A window is where growth is self-limited, the metal's share of the deposit is within 9 at.% of the film's, the precursor doesn't go on depositing with its residues, and no foreign solid is named. One is named only if it's favoured at the end of every dose (in unlimited growth, of the precursor's), among the elements and the incomplete set of compounds, nearly all binary, that were calculated. The face also has to hold over one atom a nm² of each of its foreign elements, even if only in whole ligands, so a solid may be favoured within a window too. Of several, the one that gains most for each of its atoms is named, though another may be more stable. Where the cycles swing, and no solid passes that test in all of them, one that passes it in over half of them is named. Wherever growth passed those tests as self-limited, up to five cycles were also run with the precursor's dose 100 times as long, and likewise with that of any co-reactant with Al or Zn. The precursor's part of a deposit is its metal, and that co-reactant's is all the rest. Unless that part was then under 4.5 atoms a nm², or under 7.5 times the usual growth, whole runs followed with the dose 10 and 100 times as long, and one that swings gives its mean. A rise from one length to the next is steep if each usual dose's length adds over 0.15 atoms a nm², and over a quarter of the usual growth. Growth doesn't count as self-limited where that part passes 45 atoms a nm² (80 for the precursor on a metal, with a co-reactant of Si or B, or with one of Al or Zn where the precursor alone deposits under 0.15) with or after a steep rise, even if it then levels off. Where the hundredfold dose gave under 45, but over 13.5 and over 22.5 times the usual growth, a dose 1,000 times as long was run too, which counts only if its own rise is steep. All those runs start from the clean face, which a longer dose can poison sooner, so a rise can be missed. The amounts are given up to 400 °C, and not for the further runs. All four functionals put every checked deposition from a halide, a carbonyl or RuO4 too far uphill, by about half of its enthalpy's mean size, so a lack of growth, or etching, may be false even where they agree.", "doubt": "AlF or AlF3 or RhF5 leaves as fast as its vapour pressure in the model allows at 375 to 500 °C in rev-vdW-DF2; 500 to 650 °C in r²SCAN+rVV10; 125 and 400 to 550 °C in optB88-vdW. That rate is an upper bound, and the pressure can be several powers of ten off, so any etching, onset or end of growth there is unsure. At 400 °C in rev-vdW-DF2 the cycles don't settle, but swing, and their mean is given. Such swings need the model's uniform layer, and may not be real. In rev-vdW-DF2 at 400 °C a dose converts or removes nearly all of the main solid in the one layer within reach, so with a deeper reach it might go on. Near or below the simulated amounts of F*, DFT's layers rebuild the face or react, so their saturation is unsure, and a real face may go on reacting.", "rev-vdW-DF2": {"outcomes": {"50 to 125 °C": "no growth of RhAl, with solid AlF3 favoured", "150 to 300 °C": "no growth of RhAl, with solid C favoured", "325 °C": "no growth of RhAl, with solid AlF3 favoured", "350 °C": "no growth of RhAl, with solid RhF3 favoured", "375 °C": "no growth of RhAl, with solid C favoured", "400 °C": "self-limited growth, with solid C favoured; a dose converts or removes nearly all of the main solid within reach, so the amounts may depend on that assumed depth", "425 °C": "self-limited growth, with solid C favoured", "450 °C": "growth, with solid C favoured; a dose converts or removes nearly all of the main solid within reach, so the amounts may depend on that assumed depth; the deposit rises steeply with a longer dose of Al(C2H5)3, to several layers", "475 to 525 °C": "growth, off the film's composition, with solid C favoured; a dose converts or removes nearly all of the main solid within reach, so the amounts may depend on that assumed depth; the deposit rises steeply with a longer dose of Al(C2H5)3, to several layers", "550 to 650 °C": "growth, off the film's composition, with solid C favoured; a dose converts or removes nearly all of the main solid within reach, so the amounts may depend on that assumed depth; the co-reactant by itself, from the clean face, goes on depositing its own metal"}, "°C": [100, 150, 200, 250, 300, 350, 400], "Rh in a cycle": [0, 0, 0, 0, 0, 0, 0.75], "Al in a cycle": [0, 0, 0, 0, 0, 0, 0.76], "Rh from the precursor alone": [0, 0, 0, 0, 0, 0, 0], "atoms from Al(C2H5)3 alone, in one dose after a long exposure of the clean face": [0, 0, 0.0085, 0.018, 0.02, 0.064, 0.18], "atoms a nm² in a cycle with longer doses of Al(C2H5)3": {"400 °C": {"times as long": [1, 10, 100, 1000], "Rh": [0.75, 3.4, 3.3, 3.4], "Al": [0.76, 9.8, 22, 180]}}, "where_the_film_loses_almost_only_Al,_which_can't_last": "325 °C", "where_the_layer_swings_from_cycle_to_cycle_so_that_the_last_ones'_mean_is_given": "400 °C", "at_375_°C_where_the_cycles_give_no_growth": {"left_on_each_nm2": {"F*": 16, "Al(C2H5)3F*": 1.8, "Rh*": 0.46}}}, "r²SCAN+rVV10": {"outcomes": {"50 to 175 °C": "no growth of RhAl, with solid AlF3 favoured", "200 to 250 °C": "no growth of RhAl, with solid C favoured", "275 to 400 °C": "no growth of RhAl, with solid C favoured; the co-reactant by itself, from the clean face, goes on depositing its own metal", "425 to 475 °C": "no growth of RhAl, with solid AlF3 favoured; the co-reactant by itself, from the clean face, goes on depositing its own metal", "500 °C": "no growth of RhAl, with solid C favoured; the co-reactant by itself, from the clean face, goes on depositing its own metal", "525 °C": "growth, off the film's composition, with solid C favoured; the co-reactant by itself, from the clean face, goes on depositing its own metal", "550 to 575 °C": "growth, off the film's composition, with solid C favoured; a dose converts or removes nearly all of the main solid within reach, so the amounts may depend on that assumed depth; the co-reactant by itself, from the clean face, goes on depositing its own metal", "600 to 650 °C": "the cycles deposit an excess of the co-reactant's metal, off the film's composition, with solid C favoured; a dose converts or removes nearly all of the main solid within reach, so the amounts may depend on that assumed depth; the co-reactant by itself, from the clean face, goes on depositing its own metal"}, "°C": [100, 150, 200, 250, 300, 350, 400], "Rh in a cycle": [0, 0, 0, 0, 0, 0, 0], "Al in a cycle": [0, 0, 0, 0, 0, 0, 0], "Rh from the precursor alone": [0, 0, 0, 0, 0, 0, 0], "atoms from Al(C2H5)3 alone, in one dose after a long exposure of the clean face": [0, 0, 0.021, 0.11, 0.69, 2.5, 5.9], "still_changing_in_the_last_cycle": "500 °C", "where_the_film_loses_almost_only_Al,_which_can't_last": "450 to 475 °C", "where_the_layer_swings_from_cycle_to_cycle_so_that_the_last_ones'_mean_is_given": "525 and 600 °C", "at_400_°C_where_the_cycles_give_no_growth": {"left_on_each_nm2": {"F*": 14, "AlF3*": 4.9, "C2*": 1.9, "Rh*": 0.56}}}, "optB88-vdW": {"outcomes": {"50 to 125 °C": "no growth of RhAl, with solid AlF3 favoured", "150 to 200 °C": "no growth of RhAl, with solid C favoured", "225 to 250 °C": "self-limited growth, with solid C favoured", "275 °C": "no growth of RhAl, with solid C favoured", "300 to 350 °C": "no growth of RhAl, with solid AlF3 favoured", "375 to 400 °C": "no growth of RhAl, with solid RhF3 favoured", "425 °C": "no growth of RhAl, with solid C favoured", "450 to 650 °C": "self-limited growth, with solid C favoured; a dose converts or removes nearly all of the main solid within reach, so the amounts may depend on that assumed depth"}, "°C": [100, 150, 200, 250, 300, 350, 400], "Rh in a cycle": [0, 0, 0, 1.7, 0, 0, 0], "Al in a cycle": [0, 0, 0, 1.7, 0, -0.036, 0], "Rh from the precursor alone": [0, 0, 0, 0, 0, 0, 0], "still_changing_in_the_last_cycle": "375 °C", "where_the_film_loses_almost_only_Al,_which_can't_last": "325 to 350 °C", "where_the_layer_swings_from_cycle_to_cycle_so_that_the_last_ones'_mean_is_given": "450 °C", "at_200_°C_where_the_cycles_give_no_growth": {"left_on_each_nm2": {"F*": 11, "AlF3*": 5.0, "C2*": 3.7, "Rh*": 0.12}, "most_limiting_step": "None was confirmed. Making AlF* → Al* + F* ten times faster both ways raises the growth a few cycles later from 3.1e-06 to 1e-05, the most of 2 tried that pile up no residue, but that gain fades. Over the last 20 of 200 more cycles the mean growth is about 0 with that haste, and about 0 without. No other step was followed so long."}}, "RPBE": {"outcomes": {"50 to 250 °C": "no growth of RhAl, with solid AlF3 favoured", "275 to 350 °C": "no growth of RhAl, with solid C favoured", "375 to 450 °C": "no growth of RhAl, with solid RhF3 favoured", "475 to 650 °C": "no growth of RhAl"}, "°C": [100, 150, 200, 250, 300, 350, 400], "Rh in a cycle": [0, 0, 0, 0, 0, 0, 0], "Al in a cycle": [0, 0, 0, -0.029, 0, 0, 0], "Rh from the precursor alone": [0, 0, 0, 0, 0, 0, 0], "still_changing_in_the_last_cycle": "275 °C", "where_the_film_loses_almost_only_Al,_which_can't_last": "250 °C", "at_400_°C_where_the_cycles_give_no_growth": {"left_on_each_nm2": {"F*": 16, "Rh*": 1.9}}}, "rev-vdW-DF2, if every adsorbate crowds every other": {"50 to 500 °C": "no growth of RhAl, with solid AlF3 favoured", "525 °C": "no growth of RhAl, with solid RhF3 favoured", "550 to 575 °C": "no growth of RhAl", "600 to 650 °C": "no growth of RhAl, with solid C favoured"}, "rev-vdW-DF2, if a metal atom can join or leave the film with one halogen, as at a kink": {"50 to 125 °C": "no growth of RhAl, with solid AlF3 favoured", "150 to 300 °C": "no growth of RhAl, with solid C favoured", "325 °C": "no growth of RhAl, with solid AlF3 favoured", "350 °C": "no growth of RhAl, with solid RhF3 favoured", "375 °C": "no growth of RhAl, with solid C favoured", "400 °C": "self-limited growth, with solid C favoured; a dose converts or removes nearly all of the main solid within reach, so the amounts may depend on that assumed depth", "425 °C": "self-limited growth, with solid C favoured", "450 °C": "growth, with solid C favoured; a dose converts or removes nearly all of the main solid within reach, so the amounts may depend on that assumed depth; the deposit rises steeply with a longer dose of Al(C2H5)3, to several layers", "475 to 525 °C": "growth, off the film's composition, with solid C favoured; a dose converts or removes nearly all of the main solid within reach, so the amounts may depend on that assumed depth; the deposit rises steeply with a longer dose of Al(C2H5)3, to several layers", "550 to 650 °C": "growth, off the film's composition, with solid C favoured; a dose converts or removes nearly all of the main solid within reach, so the amounts may depend on that assumed depth; the co-reactant by itself, from the clean face, goes on depositing its own metal"}}, "one_simulated_cycle": {"about": "The mean of the last 48 of the 100 cycles, which swing, of rev-vdW-DF2's simulation at 400 °C, on each nm². Only the largest amounts are given.", "doses": [{"dose": "RhF6", "gases_given_off_less_taken_up": {"RhF6(g)": -4.9, "RhF5(g)": 2.2, "RhF4(g)": 1.9, "AlF(g)": 1.6, "AlF3(g)": 0.56, "Al(C2H5)2F(g)": 0.23, "C2H4(g)": 0.22}, "left_after_its_purge": {"F*": 9.3, "AlF3*": 4.8, "C2*": 4.5}, "change_in_solids": {"Rh(s)": 1.4, "RhAl(s)": -0.73}}, {"dose": "Al(C2H5)3", "gases_given_off_less_taken_up": {"C2H4(g)": 13, "Al(C2H5)3(g)": -6.9, "H2(g)": 6.2, "C2H6(g)": 2.0, "Al(C2H5)2F(g)": 1.8, "AlF3(g)": 1.1, "Al(C2H5)F2(g)": 0.89}, "left_after_its_purge": {"F*": 4.7, "C2*": 4.5, "AlF3*": 4.0, "Al*": 1.6, "Al(C2H5)*": 0.79, "Rh*": 0.43}, "change_in_solids": {"Rh(s)": -1.4, "RhAl(s)": 1.4, "Rh2Al5(s)": 0.025}}]}, "simulated_window_up_to_400_°C": {"rev-vdW-DF2": "none", "r²SCAN+rVV10": "none", "optB88-vdW": "none", "RPBE": "none", "agreement": "No functional has one.", "rev-vdW-DF2, if every adsorbate crowds every other": "none", "rev-vdW-DF2, if a metal atom can join or leave the film with one halogen, as at a kink": "none", "self-limited growth, without the window's other conditions": {"rev-vdW-DF2": "400 °C", "r²SCAN+rVV10": "none", "optB88-vdW": "225 to 250 °C", "RPBE": "none"}}}